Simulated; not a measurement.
{"property": "binding energies and charge levels of a defect pair", "host": "bulk 2H-MoS₂", "formula": "MoS2", "space_group": "P6_3/mmc", "defect": "C on a site of S next to Cl on a site of S", "symbol": "C_S–Cl_S", "method": "The defects' values and the gaps are calculated by DFT, and not measured. The main ones are the hybrid HSE06's, with r²SCAN's beside them where those were obtained. The program is the DFT code (and for some runs version 0.2.0), a plane-wave PAW code, at 420 eV, with one mean-value k-point in each supercell. In every functional the cell is held at the measured lattice, and the host's sites and the distances between them are r²SCAN's. At each charge r²SCAN relaxed many starts in the small cell (sites, bonds made or broken, spins and random moves), and the best of those in the main cell. HSE06 then relaxed the best few at the charges that might be stable, with further starts where a carrier might settle on one atom. Charged cells have Kumagai and Oba's correction (Phys. Rev. B 89, 195205), by our own code, with the static permittivity. Band edges are the perfect crystal's in the same functional, a hybrid's from a coarse mesh plus r²SCAN's change to a fine one, and they aren't shifted to the measured gap. As a check of the size, r²SCAN's lowest structures were relaxed again in the large cell. There is no spin–orbit coupling, dispersion term or vibrational energy. Each run's spin is collinear and fixed. Open shells with no net spin were tried only on dangling bonds in a covalent crystal, or where some moments had turned over by themselves. Holes on separate anions were mostly tried only with parallel spins, so their net spin is undecided.", "known_error": "Against 60 measured levels of pairs, most of them in Si and none a deep one in an oxide, this method's HSE06 missed by 0.09 eV on average and by at most 0.42, so close levels or spins may be in the wrong order, and 14 of the 60 came out metastable or at or beyond a band's edge. Against 18 measured binding energies HSE06 missed by 0.21 eV on average and by at most 0.74, nearly always binding too strongly. Other functionals' values weren't checked against measurements. Levels in wide-gap oxides and nitrides are probably less sure, since they move with the share of exact exchange. The large cell moved about 95% of r²SCAN's levels and bindings by 0.09 eV or less, though it tends to move a layered host's further. Searching 61 defects again, with three times the random moves, found a lower state in HSE06 for 5 of them, by 0.2 to 0.5 eV, and at 7 of 183 stable charges.", "definitions": "The two parts are nearest neighbours of their kinds of site, and an interstitial lies beside its partner or on an atom beside it. A binding energy is the separate parts' energy less the pair's, so it's positive where they attract. At a fixed charge the parts share it in the cheapest way that their counted states allow, which may leave a hole (h⁺) or an electron (e⁻) to the crystal. At a given Fermi level each has its own stable charge, and electrons come and go at that level. A neutral defect is the lowest of its neutral state and its charged ones with their carriers given to the crystal, at the band's edge or self-trapped. Each charge has the lowest sites, shape and spin that were found for it, so a level may join states on unlike sites. Levels are thermodynamic. Stable charges, structures and unlabelled values are HSE06's. A level at or just beyond an edge is of a localised state, and may lie inside the real gap, above all where HSE06's is too narrow. Another functional's values are for the same charges, from its own valence band, and may lie outside its own gap. They're left out where no such state was obtained in it, or its lowest isn't counted. A state isn't counted if a carrier has over 30% of its weight spread on the far half of the atoms, so shallow, hydrogen-like levels are missing, and such a donor or acceptor shows as charged across the gap. Nor is one in which the host breaks down at an extreme charge, by joining its anions with more holes than the parts bring or by further atoms leaving their sites, though most that have a milder charge's shape do count, as do most pairs with v_O at +2. Such states weren't searched in full. A state's energy is its cell's less the perfect cell's, with its electrons exchanged at the valence band's top and no reservoir for its atoms. Its nearest atoms are in Å from its middle. An atom's moment is the spin in its share of the cell, which can be a neighbour's dangling bond's. A small v is a vacancy.", "notes_with_values_in_HSE06_unless_they_name_another_method": [], "band_gap_eV": {"HSE06": 1.44, "r2SCAN": 1.0}, "binding_energies": {"at_fixed_charge": [{"reaction": "C_S(0) + Cl_S(+1) → C_S–Cl_S(+1)", "binding_eV": {"HSE06": 0.1, "r2SCAN": 0.22, "r2SCAN_in_the_large_cell": 0.2}}, {"reaction": "C_S(-1) + Cl_S(+1) → C_S–Cl_S(0)", "binding_eV": {"HSE06": 0.66, "r2SCAN": 0.66, "r2SCAN_in_the_large_cell": 0.62}}, {"reaction": "C_S(-1) + Cl_S(0) → C_S–Cl_S(-1)", "binding_eV": {"HSE06": 0.83, "r2SCAN": 0.91, "r2SCAN_in_the_large_cell": 0.91}}], "by_fermi_level_in_HSE06": [{"fermi_level": "the valence band's top", "reaction": "C_S(0) + Cl_S(+1) → C_S–Cl_S(+1)", "binding_eV": {"HSE06": 0.1}}, {"fermi_level": "mid-gap", "reaction": "C_S(-1) + Cl_S(+1) → C_S–Cl_S(0)", "binding_eV": {"HSE06": 0.66}}, {"fermi_level": "the conduction band's bottom", "reaction": "C_S(-2) + Cl_S(0) → C_S–Cl_S(-1) + e⁻", "binding_eV": {"HSE06": 0.8}}], "between_neutral_defects_in_HSE06": {"binding_eV": {"HSE06": 0.92}, "with_their_carriers_in_the_crystal": []}, "further_apart_in_r2SCAN": {"charge": -1, "about": "Some pairings beyond nearest neighbours, on the nearest pair's kinds of site, each relaxed once at its spin, with no search. A negative energy means that it's bound more strongly.", "pairings": [{"sites_apart_Å": 4.44, "energy_above_the_nearest_pair_eV": {"r2SCAN": 0.32}}, {"sites_apart_Å": 4.44, "energy_above_the_nearest_pair_eV": {"r2SCAN": 0.33}}, {"sites_apart_Å": 4.77, "energy_above_the_nearest_pair_eV": {"r2SCAN": 0.91}}, {"sites_apart_Å": 4.77, "energy_above_the_nearest_pair_eV": {"r2SCAN": 0.97}}]}}, "stable_charges_in_HSE06": [1, 0, -1], "charge_transition_levels": [{"transition": "(+1/0)", "above_valence_band_eV": {"HSE06": 0.08, "r2SCAN": -0.07, "r2SCAN_in_the_large_cell": -0.06}, "below_conduction_band_in_HSE06_eV": 1.36}, {"transition": "(0/-1)", "above_valence_band_eV": {"HSE06": 0.72, "r2SCAN": 0.44, "r2SCAN_in_the_large_cell": 0.42}, "below_conduction_band_in_HSE06_eV": 0.71}], "parts_alone": {"C_S": {"stable_charges_in_HSE06": [0, -1, -2], "charge_transition_levels": [{"transition": "(0/-1)", "above_valence_band_eV": {"HSE06": 0.63, "r2SCAN": 0.38, "r2SCAN_in_the_large_cell": 0.37}, "below_conduction_band_in_HSE06_eV": 0.8}, {"transition": "(-1/-2)", "above_valence_band_eV": {"HSE06": 1.41, "r2SCAN": 1.06, "r2SCAN_in_the_large_cell": 1.03}, "below_conduction_band_in_HSE06_eV": 0.03}]}, "Cl_S": {"stable_charges_in_HSE06": [1, 0], "charge_transition_levels": [{"transition": "(+1/0)", "above_valence_band_eV": {"HSE06": 0.89, "r2SCAN": 0.69, "r2SCAN_in_the_large_cell": 0.71}, "below_conduction_band_in_HSE06_eV": 0.55}]}}, "states": [{"method": "HSE06", "charge": 1, "stable_for_fermi_levels_eV": [0.0, 0.08], "net_spin_μB": 0, "structure": "One C lies 0.69 Å from a 3-fold site of S, with 3 Mo at 2.00 Å. One Cl lies on a 3-fold site of S, with 3 Mo at 2.50 Å, 1 C at 2.66 Å and 6 S at 3.21 Å. Those two atoms are 2.66 Å apart.", "energy_eV": {"HSE06": 478.256}, "of_which_Kumagai_Oba_correction_eV": 0.063, "nearest_atoms": ["C 0.00 0.00 1.33", "Cl 0.00 0.00 -1.33", "Mo -1.54 0.89 0.42", "Mo 0.00 -1.78 0.42", "Mo 1.54 0.89 0.42", "S 3.12 0.01 1.99", "S -1.55 -2.71 1.99", "S -3.12 0.01 2.00", "S 1.57 2.70 1.99", "S -1.57 2.70 2.00", "S 1.55 -2.71 1.99", "S 3.20 -0.02 -1.06", "S 1.58 2.78 -1.06", "S -1.59 2.78 -1.06", "S -3.20 -0.02 -1.06", "S 1.61 -2.76 -1.06", "S -1.61 -2.76 -1.07"], "next_state_found": {"method": "HSE06", "higher_by_eV": {"HSE06": 0.05}, "net_spin_μB": 0, "structure": "One C lies 0.72 Å from a 3-fold site of S, with 3 Mo at 2.00 to 2.02 Å and 1 S at 2.48 Å. One Cl lies on a 3-fold site of S, with 3 Mo at 2.44 to 2.46 Å and 2 S at 3.10 to 3.14 Å. Those two atoms are 3.26 Å apart."}}, {"method": "HSE06", "charge": 0, "stable_for_fermi_levels_eV": [0.08, 0.72], "net_spin_μB": 1, "structure": "One Cl lies on a 3-fold site of S, with 3 Mo at 2.49 to 2.50 Å, 1 C at 2.70 Å and 6 S at 3.20 Å. One C lies 0.65 Å from a 3-fold site of S, with 3 Mo at 2.01 to 2.02 Å. Those two atoms are 2.71 Å apart. Its largest moments, in μB, are 0.44 on C.", "energy_eV": {"HSE06": 478.332}, "of_which_Kumagai_Oba_correction_eV": 0, "nearest_atoms": ["Cl 0.00 0.00 -1.35", "C 0.00 0.00 1.35", "Mo -1.54 0.89 0.40", "Mo 1.54 0.89 0.40", "Mo 0.00 -1.78 0.40", "S -1.57 2.69 1.98", "S -1.54 -2.70 1.98", "S 1.54 -2.70 1.98", "S 1.57 2.69 1.98", "S -3.11 0.02 1.98", "S 3.11 0.02 1.98", "S 3.19 -0.01 -1.09", "S 1.59 2.77 -1.09", "S -1.59 2.77 -1.09", "S -1.60 -2.76 -1.09", "S 1.60 -2.76 -1.09", "S -3.19 -0.01 -1.09"], "next_state_found": {"method": "HSE06", "higher_by_eV": {"HSE06": 0.12}, "net_spin_μB": 1, "structure": "One Cl lies on a 3-fold site of S, with 3 Mo at 2.45 to 2.48 Å and 3 S at 3.11 to 3.15 Å. One C lies 0.58 Å from a 3-fold site of S, with 3 Mo at 2.02 to 2.04 Å. Those two atoms are 3.21 Å apart. Its largest moments, in μB, are 0.51 on C and 0.11 on Mo."}}, {"method": "HSE06", "charge": -1, "stable_for_fermi_levels_eV": [0.72, 1.44], "net_spin_μB": 0, "structure": "One C lies 0.64 Å from a 3-fold site of S, with 3 Mo at 1.98 to 1.99 Å. One Cl lies 0.31 Å from a 3-fold site of S, with 3 Mo at 2.53 to 2.54 Å, 1 C at 2.77 Å and 6 S at 3.19 to 3.20 Å. Those two atoms are 2.77 Å apart.", "energy_eV": {"HSE06": 479.055}, "of_which_Kumagai_Oba_correction_eV": 0.185, "nearest_atoms": ["C 0.00 0.00 -1.39", "Cl 0.00 0.00 1.39", "Mo -1.52 0.87 -0.45", "Mo 0.00 -1.75 -0.45", "Mo 1.52 0.87 -0.45", "S 1.53 -2.71 -2.01", "S -1.58 2.68 -2.01", "S 1.58 2.68 -2.01", "S -1.53 -2.71 -2.01", "S -3.11 0.03 -2.01", "S 3.11 0.03 -2.01", "S 1.59 2.75 1.06", "S 1.59 -2.75 1.06", "S -1.59 2.75 1.06", "S 3.18 0.00 1.06", "S -1.59 -2.75 1.05", "S -3.18 0.00 1.05", "S -1.59 0.91 4.17", "S 1.59 0.91 4.17", "S 0.00 -1.84 4.17"], "next_state_found": {"method": "HSE06", "higher_by_eV": {"HSE06": 0.26}, "net_spin_μB": 0, "structure": "One Cl lies on a 3-fold site of S, with 3 Mo at 2.46 to 2.53 Å and 2 S at 3.11 to 3.14 Å. One C lies 0.53 Å from a 3-fold site of S, with 3 Mo at 1.93 to 2.05 Å. Those two atoms are 3.22 Å apart."}}, {"method": "HSE06", "charge": -3, "stable_for_fermi_levels_eV": null, "net_spin_μB": 0, "structure": "One Cl lies between the sites, with 1 C at 1.71 Å, 8 S at 2.89 to 3.54 Å and 3 Mo at 3.25 to 3.39 Å. One C lies 0.57 Å from a 3-fold site of S, with 1 Cl at 1.71 Å, 3 Mo at 2.10 to 2.12 Å and 1 S at 2.69 Å. A 3-fold site of S is empty, 2.45 Å from the Cl and 4.01 Å from the C. Those two atoms are 1.71 Å apart.", "energy_eV": {"HSE06": 482.781}, "of_which_Kumagai_Oba_correction_eV": 1.122}], "search": {"charges_tried": [-3, -2, -1, 0, 1, 2, 3], "r2SCAN_relaxations_in_the_small_cell": 298, "r2SCAN_relaxations_in_the_main_cell": 23, "HSE06_relaxations": 9}, "host_crystal": {"lattice": "measured (Physical Review B 65, 0921051, 2002), with the atoms relaxed in r²SCAN", "primitive_cell_Å": ["3.1690 0.0000 0.0000", "-1.5845 2.7444 0.0000", "0.0000 0.0000 12.3240"], "atoms_Å": ["Mo 0.0000 1.8296 3.0810", "Mo 1.5845 0.9148 9.2430", "S 0.0000 1.8296 7.6898", "S 1.5845 0.9148 4.6342", "S 1.5845 0.9148 1.5278", "S 0.0000 1.8296 10.7962"], "static_permittivity_in_r2SCAN_xx_yy_zz": [14.9, 14.9, 6.0], "supercells": {"small": {"atoms": 72, "nearest_image_Å": 11}, "main": {"atoms": 120, "nearest_image_Å": 12.7, "matrix": [[4, 0, 0], [0, -1, -1], [3, 5, 0]], "k_point": [0.23, 0.27, 0.25]}, "large": {"atoms": 240, "nearest_image_Å": 17.6}}}, "run_times": ["search of many r²SCAN relaxations, four at a time, in the small cell, 11 runs (72 atoms): 551 to 2,695 s each on 16 vCPUs (AMD EPYC).", "r²SCAN relaxation, in the main cell, 30 runs: 55 to 447 s each on 8 vCPUs (AMD EPYC, Intel Xeon).", "HSE06 band edges, in the primitive cell (6 atoms): 14 s on 32 vCPUs (AMD EPYC).", "r²SCAN band edges, in the primitive cell, 2 runs (6 atoms): 10 s each on 32 vCPUs (AMD EPYC).", "HSE06 relaxation, in the main cell, 10 runs: 6 to 11 s each on one H100.", "r²SCAN relaxation, in the large cell: 50 s on 32 vCPUs (AMD EPYC).", "r²SCAN relaxation, in the large cell, 3 runs: 6 to 8 s each on one H100."]}